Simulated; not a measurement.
{"film": "amorphous In–Ga–Zn oxide (In:Ga:Zn = 2:1:1)", "defect": "one added F", "series": "Added F atoms in amorphous In–Ga–Zn oxide (In:Ga:Zn = 2:1:1), from site to site", "method": "Plane-wave PAW DFT in our DFT code, at the one k-point (¼, ¼, ¼) and at the film's own fixed lattice. r²SCAN found the structures, with the middle of a smooth cutoff at 330 eV in the searches and then at 540 eV. HSE06, DD-PBE0 and HISS are single points at those structures, at 510 eV. DD-PBE0 has 1/ε∞ = 0.267 of exact exchange, by the film's calculated ε∞, and HISS is a double range-separated hybrid. An even number of electrons was relaxed without spin, and then tested for a lower magnetic state in r²SCAN, but not in the hybrids. \"HSE06, relaxed\" is no single point, but has each structure converged again in HSE06. At each charge DFT relaxed starting structures about the site. Where a first round of those gave a form of the wanted sort, with an even number of electrons, a learned potential proposed more. The lowest form of that sort was taken, which needn't be the lowest in the cell. Where hops were searched, it then settled, step by step, into any lower minimum that it reaches with its charge kept, either over less than 0.2 eV or, if that minimum is no hop away, by a way no higher than its lowest hop. The film wasn't annealed about it. Only the ion F⁻ was searched, between the film's atoms or in the place of an O that it pushes out. The first starts lay within about 3.5 Å of the chosen O, and were followed wherever they relaxed to. A formation energy has the Fermi level at the same method's conduction edge, counts F from ½F₂ at rest, and has Kumagai and Oba's correction for a charge's images. The edges are from a 2×2×2 mesh through Γ. Electrons that spread over more than a quarter of the atoms are the band's, and give no value. Atoms' charges and spins, lengths and harmonic wavenumbers are r²SCAN's, the last with all but the defect's own atoms held. A free energy adds the ideal gases, those atoms' modes and an O₂'s spin states, less the chosen O's three modes for each O of the film that those atoms include or replace, and no other change in the film's vibrations or edges. To see whether the glass itself had relaxed, each of r²SCAN's forms was undone and relaxed, which can miss a gain. A form one hop away wasn't, and may include one. It's the end of a hop that was recorded, and others may end lower. In, Ga and Zn count as bonded to O, F or N within 2.65, 2.35 and 2.5 Å, and to Cl within 0.35 more. Two anions are bonded within 2.1 Å, or 2.3 with Cl. A metal's count of O leaves out an added O₂. Its bond to O is broken or made if it passes that length by 0.15 Å on both sides. Coordinates are in Å from the middle of the defect's anions, or from the O that has most of a lone hole, as are a form's distances to the chosen site and to other forms. The film's change leaves out any atom that is added or taken out, with its bonds.", "film's_making": "The film is modelled by 8 cubic, periodic and stoichiometric cells of 171 atoms, with no surface and no hydrogen of their own. A learned potential cooled each from a melt, at 10 K/ps from 1,900 to 700 K, at no pressure. r²SCAN relaxed the cells to zero pressure, though a cube keeps a shear stress of about 1 GPa, and aged them: it put a vacancy (neutral, and +2) or a proton at each O, or a hydride beside each metal atom, relaxed, undid that and relaxed again, and kept any form that was over 0.04 eV lower with no O–O or metal–metal bond. A wider search can still find lower ones. A sputtered or ALD film isn't made so, and its structure may differ.", "known_errors": "At 30 sites of ten such defects in three compositions, r²SCAN's search was repeated with up to twice the starts and other random shakes. Of their 55 forms, 51 kept their energy within 0.05 eV. The other four differed by 0.3 to 0.5 eV (20 to 35% of r²SCAN's mean gap), two each way, so a search can miss a lower form. In cells four times as large, relaxed again in r²SCAN at the lower cutoff and with no new search, 55 formation energies moved by 0.13 eV, and 39 levels by 0.12 (root mean squares; both about 9% of that gap). Those of charged added O, of two holes and of two trapped electrons moved by up to 0.5. At the same structures, 16 r²SCAN levels differed in VASP by 0.04 eV, and 47 formation energies by 0.08 (root mean squares; 3 and 6% of that gap).", "lab_check": "No energy or level of this defect in an amorphous film was compared with a measurement, so those and their trends with composition are unchecked. In crystals, the enthalpies of making ZnF₂ and GaF₃ from their metals' oxides and F₂, with O₂ given off, were compared with measured ones, at 298 K and with r²SCAN's harmonic modes. HSE06's were 2.5% off (0.05 eV for each F; a root mean square), within our bar of 0.2 eV, r²SCAN's and DD-PBE0's 3%, and HISS's 6%. HSE06's gap of amorphous InGaZnO₄ is 21% under measured ones, and DD-PBE0's and HISS's are 8 to 9% over.", "cell": {"atoms": "In36 Ga18 Zn18 O99", "side_Å": 13.07, "film's_density_g/cm³": 6.1}, "site": "cell 1, site 106, an O that was chosen at random, apart from its cell's others", "cell's_gap_eV": {"r²SCAN": 1.39, "HSE06": 2.46, "DD-PBE0": 3.31, "HISS": 3.38, "HSE06, relaxed": 2.52}, "calculated_static_permittivity_in_the_correction": 13.8, "charges": [{"charge": "−1", "starting_structures": "54", "it_is": "a fluoride ion", "its_anions": [{"atom": "F", "its_metals_(and_how_many_O_each_has)": "In at 2.22 Å (5 O), In at 2.23 Å (4 O)", "Bader_charge_e": -0.81}], "from_the_chosen_site_Å": 5.26, "film's_change": {"furthest_move": "In by 0.32 Å"}, "atoms_within_3.5_Å_xyz": "F 0.00 0.00 0.00; In 1.32 1.04 1.45; In -1.62 1.52 -0.11; O 0.25 2.52 0.22; Ga -1.64 -1.83 -0.71; O -2.26 -0.12 -1.30; Zn 0.73 -2.07 1.43; O 2.26 -0.82 1.13; O -1.16 -2.27 0.99; O -0.40 -1.77 -2.10; O 0.12 0.04 2.90; O 2.17 0.02 -1.98; In 1.57 -2.04 -1.62; In 1.63 2.08 -1.60; O -0.31 1.92 -2.49; In -0.81 -0.01 -3.12; O -2.46 1.16 1.74; O 3.04 1.56 0.10", "its_own_atoms'_wavenumbers_cm⁻¹": [344, 319, 189], "formation_energy_eV": {"r²SCAN": -3.2, "HSE06": -3.11, "DD-PBE0": -3.52, "HISS": -3.77, "HSE06, relaxed": -3.13}, "of_which_the_images'_correction_in_r²SCAN_eV": 0.1, "to_add_for_a_free_energy_eV": {"against": "1 bar of F₂", "100 °C": 0.33, "250 °C": 0.45}}], "notes": ["At charge −1, this is the form into which it settled while its hops were searched, 0.07 eV under the first search's lowest in r²SCAN."], "note_on_the_runs": "A run of rough relaxations has up to four, with the time of all and the steps of the longest.", "run_times": ["rough r²SCAN relaxations of a search, in our DFT code, 17 runs (171 to 172 atoms): 80 to 2,919 s each on 4 vCPUs (AMD EPYC, Intel Xeon).", "relaxations with a learned potential, and not DFT (172 atoms): 9 s on one shared H100.", "r²SCAN relaxation and single point, in our DFT code, 3 runs (171 to 172 atoms): 344 to 489 s each on 8 vCPUs (AMD EPYC, Intel Xeon).", "single points in HSE06, DD-PBE0, HISS, with the search for lower states, in our DFT code, 2 runs (172 atoms): 40 to 43 s each on one H100.", "HSE06 relaxation and single point, in our DFT code, 2 runs (172 atoms): 24 s each on one H100.", "r²SCAN force constants by finite differences, in our DFT code, 3 runs (171 to 172 atoms): 213 to 536 s each on 8 vCPUs (AMD EPYC, AMD EPYC 9755, Intel Xeon).", "the molecule F₂ in each method, with its modes, in our DFT code (2 atoms): 270 s on 8 vCPUs (AMD EPYC).", "rough r²SCAN relaxations of a search, in our DFT code (171 atoms): 64 s on 8 vCPUs (AMD EPYC).", "r²SCAN relaxation and single point, in our DFT code (171 atoms): 13 s on one H200.", "single points in HSE06, DD-PBE0, HISS, with the search for lower states, in our DFT code (171 atoms): 39 s on one H200.", "HSE06 relaxation and single point, in our DFT code (171 atoms): 28 s on one H200.", "single points in r²SCAN, HSE06, DD-PBE0, HISS, with the search for lower states, in our DFT code (171 atoms): 138 s on one H200.", "single points in HSE06, with the search for lower states, in our DFT code (171 atoms): 36 s on one H200."]}